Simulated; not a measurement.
{"formula": "LaCeS2F2", "space_group": "P4mm", "property": "effective masses", "method": {"name": "r²SCAN without spin–orbit coupling or phonons, as the bare bands' conductivity masses, averaged over each edge's carriers at 300 K", "program": "The DFT code and BoltzTraP2 26.3.1"}, "notes": ["A carrier's mass is the harmonic mean over directions.", "The distance to the next band is the least at one k-point, among the states within 0.1 eV of the edge.", "The masses are averaged over magnetic domains.", "A density-of-states mass is that of one band with both spins which would hold as many carriers.", "The moments are held in their order, which a real crystal may have lost at 300 K. Another order, even of nearly the same energy, can halve or double a heavy mass.", "Values are capped at 50 mₑ. A heavier mass is only rough, and the interpolation's noise can make it far too light.", "The remaining notes are on the crystal's structure and ground state.", "r²SCAN leaves the 4f electron of trivalent Ce at the Fermi level, which can make an insulator a metal. A partly filled 4f shell has several states in r²SCAN, and a calculation can end in one that is up to 0.1 eV per atom above the lowest.", "Beside the open 4f shell of trivalent Ce, Eu or Yb, the gap in r²SCAN usually opens at the 4f levels, and was 4 to 8 times too narrow in our tests on five oxides.", "r²SCAN can choose the wrong magnetic order, or give one to a crystal that really has none."], "caution": "Some of these results are doubtful; see the notes after them.", "values": {"electron_mass_mₑ": 0.48, "electron_masses_by_direction_mₑ": {"in the ab plane": 0.37, "along c": 1.2}, "electron_density_of_states_mass_mₑ": 0.34, "effective_density_of_conduction_states_at_300_K_per_cm3": 4.9e+18, "conduction_bottom_at": "Γ", "distance_to_the_next_conduction_band_of_its_spin_eV": 0.43, "distance_to_the_conduction_bottom_of_the_other_spin_eV": 0.11, "hole_mass_mₑ": 6.2, "hole_masses_by_direction_mₑ": {"in the ab plane": 4.1, "along c": "over 50"}, "hole_density_of_states_mass_mₑ": 4.8, "effective_density_of_valence_states_at_300_K_per_cm3": 2.7e+20, "valence_top_at": "Γ", "distance_to_the_next_valence_band_of_its_spin_eV": 1.42, "distance_to_the_valence_top_of_the_other_spin_eV": 1.46}, "structure": {"cell": {"a": 4.025, "c": 6.966}, "sites": [["La", "1a", 0, 0, 0], ["Ce", "1b", 0.5, 0.5, 0.4602], ["S", "1a", 0, 0, 0.5758], ["S", "1b", 0.5, 0.5, 0.8775], ["F", "2c", 0.5, 0, 0.2296]], "relaxed_in": "r²SCAN", "starting_structure": "a calculated one from the Open Quantum Materials Database"}, "ground_state": {"method": "r²SCAN", "program": "dft", "energy_above_hull_meV_per_atom": 1, "magnetic_order": "ferromagnetic", "kind_of_order_is_decided_in_this_method": false}, "notes_on_the_results": {"notes": ["Holes, whose edge lies at Γ: 4.12 mₑ in the ab plane and 1800 along c, with a harmonic mean of 6.17. Their density-of-states mass, that of one band with both spins which would hold as many carriers as all their valleys do, is 4.84 mₑ. At the edge's own wavevector, the next band of its spin lies 1.46 eV lower. Among the states within 0.1 eV of the edge, that vertical distance falls to about 1.42 eV. The other spin's edge lies about 1.46 eV lower.", "The gap of these bands, 0.33 eV, is well under HSE06's, 2.17, so their edges may be other states than the real ones, or have other shapes.", "The conduction band may be cerium's 4f, which r²SCAN misplaces.", "The remaining notes are on the crystal's structure and ground state.", "The magnetic order is undecided, since the lowest states are too close to rank with confidence.", "The gap depends on the order: in r²SCAN and on the same k-points, another state, with opposed spins and no net moment, has a gap that is 0.05 eV wider."], "on_the_method": {"known_error": "We have no test on magnets or on bands as narrow as its holes', whose masses depend strongly on the functional, and whose real carriers often hop as small polarons."}}, "run_times": {"this_property": ["r²SCAN single point with band energies, 4 runs (6 atoms, 392 k-points, spin-polarised): from 2.5 min (bands at 1 k-point) to 3.2 min (bands at 76 k-points) on 4 vCPUs (Intel Xeon), summing to 12 min.", "r²SCAN single point with band energies, 3 runs (6 atoms, 392 k-points, spin-polarised): from 30 s (bands at 111 k-points) to 73 s (bands at 320 k-points) on 16 vCPUs, summing to 2.5 min.", "BoltzTraP2, band interpolation and Boltzmann transport (6 atoms, 3 bands, 342 irreducible k-points): 29 s on 4 vCPUs (AMD EPYC).", "Together these used 88 vCPU-minutes."]}}